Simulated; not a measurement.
{"series": "The I1 stacking fault on (0 0 0 1) in hcp Hf, by normal strain", "what_changes": "the normal strain", "about": "These values are gathered from the members' own records, and the series may have further members that aren't given here. A pair of members is compared in the methods that have both. The methods disagree on it if two put it in opposite orders, each by more than any stated margin, and it's otherwise too close to tell if one is within that margin. Signs are counted likewise. A percentage is null where the mean size is within the margin. Agreement between methods doesn't show that they're right.", "quantities": [{"quantity": "the fault's energy, in mJ/m²", "methods_and_checks": [{"for": ["−3% of normal strain", "+3% of normal strain"], "about": "r²SCAN relaxed a member in the DFT code, with plane waves and PAW, and any other functional is a single point on that structure, scaled to its own volume but for HSE06 and TASK. The strain lies along the normal, with the plane's lattice held. Every functional's energy is at r²SCAN's constant normal stress, and counts the work done against that, which is most of the strain's effect, so their agreement on it says little. Against measured intrinsic faults in eight fcc metals, three of them from compilations, the median error was 7% (11 mJ/m²) in r²SCAN, 9% in PBEsol and 21% in RPBE. Other stackings weren't checked, nor any hcp metal but Co. The effect of strain or of carriers hasn't been checked against measurements."}, {"for": ["none"], "about": "r²SCAN relaxed a member in the DFT code, with plane waves and PAW, and any other functional is a single point on that structure, scaled to its own volume but for HSE06 and TASK. Against measured intrinsic faults in eight fcc metals, three of them from compilations, the median error was 7% (11 mJ/m²) in r²SCAN, 9% in PBEsol and 21% in RPBE. Other stackings weren't checked, nor any hcp metal but Co."}], "members": [{"member": "−3% of normal strain", "r2SCAN": 237.0, "PBEsol": 218.0, "RPBE": 202.0, "LDA": 224.0}, {"member": "none", "r2SCAN": 201.0, "PBEsol": 190.0, "RPBE": 169.0, "LDA": 202.0}, {"member": "+3% of normal strain", "r2SCAN": 166.0, "PBEsol": 164.0, "RPBE": 137.0, "LDA": 179.0}], "agreement": {"margin": 2.0, "all methods": {"on_each_member's_sign": {"agree": 3, "disagree": 0}, "on_each_pair's_order": {"agree": 3, "disagree": 0}}, "PBEsol against r2SCAN": {"on_each_member's_sign": {"agree": 3, "disagree": 0}, "on_each_pair's_order": {"agree": 3, "disagree": 0}, "mean_difference": -10.7, "mean_absolute_difference_as_percent_of_the_mean_size": 5.3, "mean_absolute_difference_in_changes_between_members_as_percent_of_their_mean_size": 23.9}, "RPBE against r2SCAN": {"on_each_member's_sign": {"agree": 3, "disagree": 0}, "on_each_pair's_order": {"agree": 3, "disagree": 0}, "mean_difference": -32.0, "mean_absolute_difference_as_percent_of_the_mean_size": 15.9, "mean_absolute_difference_in_changes_between_members_as_percent_of_their_mean_size": 8.5}, "LDA against r2SCAN": {"on_each_member's_sign": {"agree": 3, "disagree": 0}, "on_each_pair's_order": {"agree": 3, "disagree": 0}, "mean_difference": 0.333, "mean_absolute_difference_as_percent_of_the_mean_size": 4.5, "mean_absolute_difference_in_changes_between_members_as_percent_of_their_mean_size": 36.6}}}]}